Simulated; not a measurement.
{"formula": "Hf2AgZn16", "space_group": "R3m", "property": "relaxed structure and formation energy", "method": {"name": "r²SCAN", "program": "dft", "known_error": "On alloys and other crystals with few anions or none in our tests, it missed measured formation enthalpies by 0.05 eV per atom and volumes by 1.5% on average. Its competing phases and elements may have used any of our builds. Put on one zero, their energies agreed within 0.13 meV per atom in nine of ten, but about one magnetic run in fifty ended in another state."}, "notes": ["A learned potential took the relaxation's first steps, and DFT finished it. No distortion of lower symmetry was looked for, except any that an order of spins or orbitals brings, so the crystal may be unstable against one.", "The values with spin–orbit coupling rest on a further run, with no atom moved. All the others leave it out.", "The hull is built from a list of measured and predicted phases of these elements, in the same method. Most of those were relaxed by a learned potential and then loosely by DFT, which in a few left the potential's cell as it was.", "In our tests the cohesive energies of 22 transition metals missed by 0.4 eV per atom on average, and a compound carries its elements' errors in proportion.", "The states at the Fermi level are averaged over about 0.1 eV.", "A label such as Hf1 counts that element's sites, in the structure's order.", "The formation energy is relative to hcp Hf, fcc Ag and hcp Zn.", "Our list of phases has no other structure of this formula, so none was compared."], "structure": {"cell": {"a": 8.709, "c": 12.777}, "sites": [["Hf", "3a", 0, 0, 0], ["Hf", "3a", 0, 0, 0.3229], ["Ag", "3a", 0, 0, 0.5641], ["Zn", "3a", 0, 0, 0.7717], ["Zn", "9b", 0.1608, 0.8392, 0.1469], ["Zn", "9b", 0.168, 0.832, 0.4961], ["Zn", "9b", 0.1735, 0.8265, 0.8449], ["Zn", "18c", 0.0302, 0.3632, 0.3293]], "relaxed_in": "r²SCAN", "before_relaxation": {"source": "a calculated one from the Alexandria database", "space_group": "R3m", "cell": {"a": 8.816, "c": 12.993}, "sites": [["Hf", "3a", 0, 0, 0], ["Hf", "3a", 0, 0, 0.3251], ["Ag", "3a", 0, 0, 0.5646], ["Zn", "3a", 0, 0, 0.7729], ["Zn", "9b", 0.1609, 0.8391, 0.1466], ["Zn", "9b", 0.1683, 0.8317, 0.4971], ["Zn", "9b", 0.1748, 0.8252, 0.8465], ["Zn", "18c", 0.0294, 0.3622, 0.3301]]}}, "values": {"formation_energy_eV_per_atom": -0.126, "energy_above_hull_meV_per_atom": 20, "cohesive_energy_eV_per_atom": 2.19, "band_gap_eV": 0.0, "states_at_fermi_level_per_eV_per_atom": 0.21, "unenhanced_sommerfeld_coefficient_mJ_per_K2_per_mol_of_atoms": 0.49, "density_g_per_cm3": 8.97, "volume_Å3_per_atom": 14.72, "magnetic_order": "none", "formation_energy_with_spin_orbit_eV_per_atom": -0.125, "band_gap_with_spin_orbit_eV": 0.0, "states_at_fermi_level_with_spin_orbit_per_eV_per_atom": 0.21, "dimensions_of_bonding": 3, "is_polar": true, "nearest_neighbours_Å": {"Zn–Zn": 2.45, "Ag–Zn": 2.65, "Hf–Zn": 2.92}, "neighbours": {"Hf1": "19 Zn at 2.92 to 3.32 Å", "Hf2": "18 Zn at 3.04 to 3.36 Å and 1 Ag at 3.08 Å", "Ag": "13 Zn at 2.65 to 2.93 Å and 1 Hf at 3.08 Å", "Zn1": "12 Zn (3 at 2.60, 3 at 2.78 and 6 at 2.99 Å), 1 Ag at 2.65 Å and 1 Hf at 2.92 Å", "Zn2": "8 Zn (2 at 2.45, 4 at 2.58 and 2 at 2.70 Å), 1 Ag at 2.81 Å and 3 Hf (1 at 3.07, 1 at 3.29 and 1 at 3.31 Å) [distorted icosahedron]", "Zn3": "9 Zn at 2.51 to 2.60 Å, 1 Ag at 2.68 Å and 2 Hf at 3.31 and 3.36 Å [icosahedron]", "Zn4": "9 Zn at 2.45 to 2.78 Å and 3 Hf (1 at 3.04, 1 at 3.28 and 1 at 3.32 Å) [distorted icosahedron]", "Zn5": "9 Zn at 2.51 to 2.99 Å, 1 Ag at 2.93 Å and 2 Hf at 3.04 Å"}, "lowest_mixture_of_other_formulas": [{"formula": "Hf5Zn39", "space_group": "C2/m", "share_of_atoms": 0.837, "formation_energy_eV_per_atom": -0.155, "structure_is_by_analogy": true}, {"formula": "Ag6Zn7", "space_group": "R-3m", "share_of_atoms": 0.114, "formation_energy_eV_per_atom": -0.052, "structure_is_from": "Alexandria"}, {"formula": "Hf6Zn23", "space_group": "Fm-3m", "share_of_atoms": 0.049, "formation_energy_eV_per_atom": -0.219, "structure_is_from": "Alexandria"}], "energy_above_that_mixture_meV_per_atom": 20}, "notes_on_the_results": {"notes": ["No lower state came from starting with parallel or opposed spins."]}, "run_times": {"relaxation_and_ground_state": ["The learned potential PET-MAD, first guess at the structure, which DFT may not use (19 atoms): 11 s on 4 vCPUs (AMD EPYC).", "r²SCAN single point, 7 runs (19 atoms): from 15 s (112 k-points, light settings) to 29 s (112 k-points, spin-polarised, light settings) on 4 vCPUs (AMD EPYC), summing to 2.6 min.", "r²SCAN single point, 5 runs: from 22 s (38 atoms, 4×4×4 k-mesh, spin-polarised, light settings) to 1.7 min (38 atoms, 64 k-points, spin-polarised, light settings) on 16 vCPUs, summing to 3.9 min.", "r²SCAN relaxation (19 atoms, 175 k-points, 5 steps): 25 s on 16 vCPUs (Intel Xeon).", "r²SCAN single point with band energies (19 atoms, 175 k-points, bands at 98 k-points): 46 s on 16 vCPUs (Intel Xeon).", "r²SCAN single point with density of states (19 atoms, 80 k-points, 640-point k-mesh for the density of states): 13 s on 16 vCPUs (AMD EPYC).", "r²SCAN+SOC single point with density of states (19 atoms, 80 k-points, 640-point k-mesh for the density of states): 50 s on 16 vCPUs (AMD EPYC).", "Together these used 1.8 vCPU-hours."]}}